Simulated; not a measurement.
{"formula": "Ag3AsS3", "space_group": "R3c", "property": "electric field gradients and quadrupole couplings", "method": {"name": "r²SCAN", "program": "dft", "known_error": "In our tests on 74 crystals, 83 quadrupole couplings of various elements lay typically 10% from the measured ones, and within 25% four times in five, though small ones can be far off."}, "notes": ["The gradients are for atoms at rest. Vzz is the tensor's principal value of largest size. A coupling is the size of eQVzz/h, for the isotope's tabulated quadrupole moment Q (Stone, IAEA, INDC(NDS)-0833, 2021).", "The remaining notes are on the crystal's structure and ground state.", "r²SCAN puts Cu's and Ag's filled d levels too high, so such a compound's gap is typically 0.6 to 1.1 eV too narrow, and can close."], "values": {"sites": {"Ag": {"Vzz_1e21_V_per_m2": -15.2, "asymmetry": 0.67}, "As": {"Vzz_1e21_V_per_m2": -17.1, "asymmetry": 0.0, "Vzz_axis": "along c", "isotope": "75As", "quadrupole_coupling_size_MHz": 128, "highest_NQR_line_MHz": 64.1}, "S": {"Vzz_1e21_V_per_m2": 12.7, "asymmetry": 0.04, "isotope": "33S", "quadrupole_coupling_size_MHz": 21.3, "highest_NQR_line_MHz": 10.7}}}, "structure": {"cell": {"a": 10.733, "c": 9.14}, "sites": [["Ag", "18b", 0.0373, 0.4128, 0], ["As", "6a", 0, 0, 0.1171], ["S", "18b", 0.2155, 0.0997, 0.9974]], "relaxed_in": "r²SCAN", "starting_structure": "a measured one from the Crystallography Open Database"}, "ground_state": {"method": "r²SCAN", "program": "dft", "energy_above_hull_meV_per_atom": 0, "magnetic_order": "none"}, "notes_on_the_results": {"notes": ["By Löwdin's projections, As's p orbital along the axis of Vzz holds 1.14 electrons, and the two across it 0.83 each on average. These counts move charge from anions to cations, so they compare only between sites with like neighbours, and to about 0.03 electron. They can explain a change of tens of percent in a gradient, but no smaller one."]}, "run_times": {"this_property": ["r²SCAN single point with electric field gradients (14 atoms, 144 k-points): 13 s on 4 vCPUs (AMD EPYC).", "r²SCAN single point (14 atoms, 144 k-points): 17 s on 4 vCPUs (AMD EPYC).", "Together these used 2.0 vCPU-minutes."]}}